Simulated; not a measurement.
{"series": "N at the O vacancy of amorphous InGaZnO₄ in a stack of amorphous Al₂O₃ on amorphous InGaZnO₄, by its depth at interface 1, amorphous InGaZnO₄ under amorphous Al₂O₃", "what_changes": "its depth, and with it the local bonds and strain, which differ from site to site", "about": "These values are gathered from the members' own records, and the series may have further members that aren't given here. A pair of members is compared in the methods that have both. The methods disagree on it if two put it in opposite orders, each by more than any stated margin, and it's otherwise too close to tell if one is within that margin. Signs are counted likewise. A percentage is null where the mean size is within the margin. Agreement between methods doesn't show that they're right.", "quantities": [{"quantity": "the binding energy against the free atoms or radicals, in eV, with the Fermi level at mid-gap in amorphous InGaZnO₄", "methods_and_checks": ["Plane-wave PAW DFT, with waves that fade out about a cutoff of 510 eV and end at 561, the one k-point (¼, ¼, ¼) and 0.01 eV of Gaussian smearing. The meta-GGA r²SCAN and the screened hybrid HSE06 each relaxed all the atoms, at a fixed lattice. The learned potential PET-MAD proposed the forms. Each defect is in its lowest held charge, and a group such as OH is whole unless a note says otherwise. A layer's band edges are calculated apart, in the same functional on a k-mesh, and lined up by the potential at its inner atoms. They are the bulk material's, and lack a thin layer's confinement, though a monolayer's are those of the lone sheet. A crystal's have r²SCAN's shift from spin–orbit coupling, which nothing else has, and a glass's lie in the tails of its bands. Against 10 measured activation energies of H₂'s reaction with dangling bonds and of the H's loss, with zero-point terms, HSE06 was 0.35 eV off on average (16% of their size). That missed our marks, but beat predicting no change between like cases. The others' mean misses were: HISS 0.36 eV (17%), r²SCAN 0.39 eV (18%). At the Si and Ge of a channel, its barriers counted from H₂ in the gas were on average 0.33 eV too low (21%), and its energies to free an H atom 0.48 eV too high (18%). Some of the measured barriers count from H₂ dissolved in the oxide, which could move that first error by 0.1 eV (6%) either way. Those are all in Si, SiGe, SiC or SiO₂, and no other material's, passivant's or step's energy was checked. r²SCAN's anharmonic X–H stretches were on average 2.6% from 12 measured ones, some of them on free surfaces. That failed our check, as it did no better between like cases than predicting no change. Against 10 measured levels of dangling bonds at Si and SiC under SiO₂, HSE06 was 0.58 eV off on average (28% of the gap). That failed our check, as it did no better between like cases than predicting no change. On Si its +1/0 levels were on average 0.31 eV too low (28%), and its 0/−1 levels 0.13 eV too high (12%). On SiC those of a C adatom over a second-layer C, which may not be the measured centre, were 2.01 eV too high (62%). Against 46 measured levels of main-group defects in bulk crystals, placed in the middle of such stacks' channels, HSE06 gave a value for 43, and was 0.13 eV off on average (7% of the gap). That missed our marks, but beat predicting no change between like cases. Against 24 measured levels of transition metals placed likewise, HSE06 was 0.18 eV off on average (13% of the gap). That passed our check. Against 9 measured levels in insulators, which are less surely assigned, HSE06 gave a value for 7, and was 0.54 eV off on average (8% of the insulator's calculated gap), mostly too low. That missed our marks, but beat predicting no change between like cases. Against 36 measured valence offsets at insulators, HSE06 was 0.73 eV off on average (36% of their size), mostly too low. That missed our marks, but beat predicting no change between like cases. HSE06's isotropic hyperfine couplings were a median of 22% from 9 measured ones. That missed our marks, but beat predicting no change between like cases. For amorphous Al₂O₃ on amorphous InGaZnO₄, the HSE06 barrier for holes from amorphous InGaZnO₄ into amorphous Al₂O₃, as a mean over its interfaces, is 1.21 eV (127%) under one laboratory's measurement, and has the opposite sign, so which side's band edge is the higher is probably wrong here."], "members": [{"member": "at a depth of 0.2 Å (O216, which was bonded to one Al, one Ga and one Zn)", "note": "At mid-gap HSE06 has the charge +2 when bare, and +5 with the passivant. In HSE06's charge +5 and +4 the passivated vacancy has moved or spread, by the test that the bare one has. Such a charge's energies and levels include that rearrangement. Bare: In r²SCAN charge +2 lies 0.15 eV lower, by its relaxation alone, once the defect has moved to a site nearby, which isn't counted here. With the passivant: In HSE06 these atoms have left their sites in the clean stack, by up to 3.7 Å: in charge +5, N271, Ga6, O246 and O266; in charge +4, N271, Ga6, Zn60, O246 and O266; in charge +3 and +2, O266. The energies and levels of such a charge include that rearrangement. With the passivant: In charge +4 the atoms ended in different forms in HSE06 and r²SCAN, so part of their difference is one of structure. With the passivant: In HSE06's charge +4 the stack has rebonded well beyond the defect, and an atom over 5 Å away has moved by over 1 Å. Its energy and levels include that rearrangement. "}, {"member": "at a depth of 1.5 Å (O117, which was bonded to two In and one Ga)", "note": "At mid-gap HSE06 has the charge +2 when bare, and +4 with the passivant. In HSE06's charge +5 the passivated vacancy has moved or spread, by the test that the bare one has. Such a charge's energies and levels include that rearrangement. With the passivant: In r²SCAN charge +3 lies 0.18 eV lower, by its relaxation alone, once the defect has moved to a site nearby, which isn't counted here. With the passivant: In HSE06 these atoms have left their sites in the clean stack, by up to 2.9 Å: in charge +5, N271 and O130; in charge +4 and +3, O130. The energies and levels of such a charge include that rearrangement. With the passivant: In charge +5 the atoms ended in different forms in HSE06 and r²SCAN, so part of their difference is one of structure. With the passivant: In HSE06's charge +5, +4 and −1 the stack has rebonded well beyond the defect, and an atom over 5 Å away has moved by over 1 Å. Its energy and levels include that rearrangement. ", "r²SCAN": 2.57}, {"member": "at a depth of 2.4 Å (O74, which was bonded to two Ga and one Zn)", "note": "At mid-gap HSE06 has the charge +2 when bare, and +5 with the passivant. In HSE06's charge +4 and +3 the passivated vacancy has moved or spread, by the test that the bare one has. Such a charge's energies and levels include that rearrangement. Bare: In r²SCAN charge +2 lies 0.78 eV lower, by its relaxation alone, once the defect has moved to a site nearby, which isn't counted here. With the passivant: In HSE06 these atoms have left their sites in the clean stack, by up to 3.0 Å: in charge +5 and +4, Zn60, O81 and O140; in charge +3, N271 and O81; in charge +2 and +1, O81. The energies and levels of such a charge include that rearrangement. With the passivant: In HSE06's charge +5 and +4 the stack has rebonded well beyond the defect, and an atom over 5 Å away has moved by over 1 Å. Its energy and levels include that rearrangement. ", "r²SCAN": 3.03}, {"member": "at a depth of 6.4 Å (O75, which was bonded to two In and two Zn)", "note": "At mid-gap HSE06 has the charge +2 when bare, and +5 with the passivant. In HSE06's charge +5 the passivant has left the vacancy's neighbours, and bonds only to O224 and O258. That charge's energies and levels are those of the open vacancy with the passivant beside it. In HSE06's charge +4, +2 and +1 the passivated vacancy has moved or spread, by the test that the bare one has. Such a charge's energies and levels include that rearrangement. Bare: In HSE06's charge +2 every held start rebonded, so that the defect left the site at which it was made, or spread into the glass. A level to a charge that stayed includes that rearrangement, which needn't be undone when the carrier returns. With the passivant: In HSE06 these atoms have left their sites in the clean stack, by up to 2.1 Å: in charge +5, O224 and O258; in charge +4, N271, O224 and O258; in charge +3, +2 and +1, N271, Zn41 and O224. The energies and levels of such a charge include that rearrangement. With the passivant: In HSE06's charge +5 the stack has rebonded well beyond the defect, and an atom over 5 Å away has moved by over 1 Å. Its energy and levels include that rearrangement. With the passivant: In HSE06 the far atoms' potential fits the model of charge +5 poorly, so its correction is less sure. "}]}, {"quantity": "the energy that passivation takes up, in eV, with atoms exchanged with their elements and the Fermi level at mid-gap in amorphous InGaZnO₄", "methods_and_checks": ["Plane-wave PAW DFT, with waves that fade out about a cutoff of 510 eV and end at 561, the one k-point (¼, ¼, ¼) and 0.01 eV of Gaussian smearing. The meta-GGA r²SCAN and the screened hybrid HSE06 each relaxed all the atoms, at a fixed lattice. The learned potential PET-MAD proposed the forms. Each defect is in its lowest held charge, and a group such as OH is whole unless a note says otherwise. A layer's band edges are calculated apart, in the same functional on a k-mesh, and lined up by the potential at its inner atoms. They are the bulk material's, and lack a thin layer's confinement, though a monolayer's are those of the lone sheet. A crystal's have r²SCAN's shift from spin–orbit coupling, which nothing else has, and a glass's lie in the tails of its bands. Against 10 measured activation energies of H₂'s reaction with dangling bonds and of the H's loss, with zero-point terms, HSE06 was 0.35 eV off on average (16% of their size). That missed our marks, but beat predicting no change between like cases. The others' mean misses were: HISS 0.36 eV (17%), r²SCAN 0.39 eV (18%). At the Si and Ge of a channel, its barriers counted from H₂ in the gas were on average 0.33 eV too low (21%), and its energies to free an H atom 0.48 eV too high (18%). Some of the measured barriers count from H₂ dissolved in the oxide, which could move that first error by 0.1 eV (6%) either way. Those are all in Si, SiGe, SiC or SiO₂, and no other material's, passivant's or step's energy was checked. r²SCAN's anharmonic X–H stretches were on average 2.6% from 12 measured ones, some of them on free surfaces. That failed our check, as it did no better between like cases than predicting no change. Against 10 measured levels of dangling bonds at Si and SiC under SiO₂, HSE06 was 0.58 eV off on average (28% of the gap). That failed our check, as it did no better between like cases than predicting no change. On Si its +1/0 levels were on average 0.31 eV too low (28%), and its 0/−1 levels 0.13 eV too high (12%). On SiC those of a C adatom over a second-layer C, which may not be the measured centre, were 2.01 eV too high (62%). Against 46 measured levels of main-group defects in bulk crystals, placed in the middle of such stacks' channels, HSE06 gave a value for 43, and was 0.13 eV off on average (7% of the gap). That missed our marks, but beat predicting no change between like cases. Against 24 measured levels of transition metals placed likewise, HSE06 was 0.18 eV off on average (13% of the gap). That passed our check. Against 9 measured levels in insulators, which are less surely assigned, HSE06 gave a value for 7, and was 0.54 eV off on average (8% of the insulator's calculated gap), mostly too low. That missed our marks, but beat predicting no change between like cases. Against 36 measured valence offsets at insulators, HSE06 was 0.73 eV off on average (36% of their size), mostly too low. That missed our marks, but beat predicting no change between like cases. HSE06's isotropic hyperfine couplings were a median of 22% from 9 measured ones. That missed our marks, but beat predicting no change between like cases. For amorphous Al₂O₃ on amorphous InGaZnO₄, the HSE06 barrier for holes from amorphous InGaZnO₄ into amorphous Al₂O₃, as a mean over its interfaces, is 1.21 eV (127%) under one laboratory's measurement, and has the opposite sign, so which side's band edge is the higher is probably wrong here."], "members": [{"member": "at a depth of 0.2 Å (O216, which was bonded to one Al, one Ga and one Zn)", "note": "At mid-gap HSE06 has the charge +2 when bare, and +5 with the passivant. In HSE06's charge +5 and +4 the passivated vacancy has moved or spread, by the test that the bare one has. Such a charge's energies and levels include that rearrangement. Bare: In r²SCAN charge +2 lies 0.15 eV lower, by its relaxation alone, once the defect has moved to a site nearby, which isn't counted here. With the passivant: In HSE06 these atoms have left their sites in the clean stack, by up to 3.7 Å: in charge +5, N271, Ga6, O246 and O266; in charge +4, N271, Ga6, Zn60, O246 and O266; in charge +3 and +2, O266. The energies and levels of such a charge include that rearrangement. With the passivant: In charge +4 the atoms ended in different forms in HSE06 and r²SCAN, so part of their difference is one of structure. With the passivant: In HSE06's charge +4 the stack has rebonded well beyond the defect, and an atom over 5 Å away has moved by over 1 Å. Its energy and levels include that rearrangement. "}, {"member": "at a depth of 1.5 Å (O117, which was bonded to two In and one Ga)", "note": "At mid-gap HSE06 has the charge +2 when bare, and +4 with the passivant. In HSE06's charge +5 the passivated vacancy has moved or spread, by the test that the bare one has. Such a charge's energies and levels include that rearrangement. With the passivant: In r²SCAN charge +3 lies 0.18 eV lower, by its relaxation alone, once the defect has moved to a site nearby, which isn't counted here. With the passivant: In HSE06 these atoms have left their sites in the clean stack, by up to 2.9 Å: in charge +5, N271 and O130; in charge +4 and +3, O130. The energies and levels of such a charge include that rearrangement. With the passivant: In charge +5 the atoms ended in different forms in HSE06 and r²SCAN, so part of their difference is one of structure. With the passivant: In HSE06's charge +5, +4 and −1 the stack has rebonded well beyond the defect, and an atom over 5 Å away has moved by over 1 Å. Its energy and levels include that rearrangement. ", "r²SCAN": 2.22}, {"member": "at a depth of 2.4 Å (O74, which was bonded to two Ga and one Zn)", "note": "At mid-gap HSE06 has the charge +2 when bare, and +5 with the passivant. In HSE06's charge +4 and +3 the passivated vacancy has moved or spread, by the test that the bare one has. Such a charge's energies and levels include that rearrangement. Bare: In r²SCAN charge +2 lies 0.78 eV lower, by its relaxation alone, once the defect has moved to a site nearby, which isn't counted here. With the passivant: In HSE06 these atoms have left their sites in the clean stack, by up to 3.0 Å: in charge +5 and +4, Zn60, O81 and O140; in charge +3, N271 and O81; in charge +2 and +1, O81. The energies and levels of such a charge include that rearrangement. With the passivant: In HSE06's charge +5 and +4 the stack has rebonded well beyond the defect, and an atom over 5 Å away has moved by over 1 Å. Its energy and levels include that rearrangement. ", "HISS": 0.3, "r²SCAN": 1.75}, {"member": "at a depth of 6.4 Å (O75, which was bonded to two In and two Zn)", "note": "At mid-gap HSE06 has the charge +2 when bare, and +5 with the passivant. In HSE06's charge +5 the passivant has left the vacancy's neighbours, and bonds only to O224 and O258. That charge's energies and levels are those of the open vacancy with the passivant beside it. In HSE06's charge +4, +2 and +1 the passivated vacancy has moved or spread, by the test that the bare one has. Such a charge's energies and levels include that rearrangement. Bare: In HSE06's charge +2 every held start rebonded, so that the defect left the site at which it was made, or spread into the glass. A level to a charge that stayed includes that rearrangement, which needn't be undone when the carrier returns. With the passivant: In HSE06 these atoms have left their sites in the clean stack, by up to 2.1 Å: in charge +5, O224 and O258; in charge +4, N271, O224 and O258; in charge +3, +2 and +1, N271, Zn41 and O224. The energies and levels of such a charge include that rearrangement. With the passivant: In HSE06's charge +5 the stack has rebonded well beyond the defect, and an atom over 5 Å away has moved by over 1 Å. Its energy and levels include that rearrangement. With the passivant: In HSE06 the far atoms' potential fits the model of charge +5 poorly, so its correction is less sure. "}]}, {"quantity": "the level +5/+4 with the passivant, in eV over the valence edge of amorphous InGaZnO₄", "methods_and_checks": ["Plane-wave PAW DFT, with waves that fade out about a cutoff of 510 eV and end at 561, the one k-point (¼, ¼, ¼) and 0.01 eV of Gaussian smearing. The meta-GGA r²SCAN and the screened hybrid HSE06 each relaxed all the atoms, at a fixed lattice. The learned potential PET-MAD proposed the forms. Each defect is in its lowest held charge, and a group such as OH is whole unless a note says otherwise. A layer's band edges are calculated apart, in the same functional on a k-mesh, and lined up by the potential at its inner atoms. They are the bulk material's, and lack a thin layer's confinement, though a monolayer's are those of the lone sheet. A crystal's have r²SCAN's shift from spin–orbit coupling, which nothing else has, and a glass's lie in the tails of its bands. Against 10 measured activation energies of H₂'s reaction with dangling bonds and of the H's loss, with zero-point terms, HSE06 was 0.35 eV off on average (16% of their size). That missed our marks, but beat predicting no change between like cases. The others' mean misses were: HISS 0.36 eV (17%), r²SCAN 0.39 eV (18%). At the Si and Ge of a channel, its barriers counted from H₂ in the gas were on average 0.33 eV too low (21%), and its energies to free an H atom 0.48 eV too high (18%). Some of the measured barriers count from H₂ dissolved in the oxide, which could move that first error by 0.1 eV (6%) either way. Those are all in Si, SiGe, SiC or SiO₂, and no other material's, passivant's or step's energy was checked. r²SCAN's anharmonic X–H stretches were on average 2.6% from 12 measured ones, some of them on free surfaces. That failed our check, as it did no better between like cases than predicting no change. Against 10 measured levels of dangling bonds at Si and SiC under SiO₂, HSE06 was 0.58 eV off on average (28% of the gap). That failed our check, as it did no better between like cases than predicting no change. On Si its +1/0 levels were on average 0.31 eV too low (28%), and its 0/−1 levels 0.13 eV too high (12%). On SiC those of a C adatom over a second-layer C, which may not be the measured centre, were 2.01 eV too high (62%). Against 46 measured levels of main-group defects in bulk crystals, placed in the middle of such stacks' channels, HSE06 gave a value for 43, and was 0.13 eV off on average (7% of the gap). That missed our marks, but beat predicting no change between like cases. Against 24 measured levels of transition metals placed likewise, HSE06 was 0.18 eV off on average (13% of the gap). That passed our check. Against 9 measured levels in insulators, which are less surely assigned, HSE06 gave a value for 7, and was 0.54 eV off on average (8% of the insulator's calculated gap), mostly too low. That missed our marks, but beat predicting no change between like cases. Against 36 measured valence offsets at insulators, HSE06 was 0.73 eV off on average (36% of their size), mostly too low. That missed our marks, but beat predicting no change between like cases. HSE06's isotropic hyperfine couplings were a median of 22% from 9 measured ones. That missed our marks, but beat predicting no change between like cases. For amorphous Al₂O₃ on amorphous InGaZnO₄, the HSE06 barrier for holes from amorphous InGaZnO₄ into amorphous Al₂O₃, as a mean over its interfaces, is 1.21 eV (127%) under one laboratory's measurement, and has the opposite sign, so which side's band edge is the higher is probably wrong here."], "members": [{"member": "at a depth of 0.2 Å (O216, which was bonded to one Al, one Ga and one Zn)", "note": "In HSE06's charge +5 and +4 the passivated vacancy has moved or spread, by the test that the bare one has. Such a charge's energies and levels include that rearrangement. Bare: In r²SCAN charge +2 lies 0.15 eV lower, by its relaxation alone, once the defect has moved to a site nearby, which isn't counted here. With the passivant: In HSE06 these atoms have left their sites in the clean stack, by up to 3.7 Å: in charge +5, N271, Ga6, O246 and O266; in charge +4, N271, Ga6, Zn60, O246 and O266; in charge +3 and +2, O266. The energies and levels of such a charge include that rearrangement. With the passivant: In charge +4 the atoms ended in different forms in HSE06 and r²SCAN, so part of their difference is one of structure. With the passivant: In HSE06's charge +4 the stack has rebonded well beyond the defect, and an atom over 5 Å away has moved by over 1 Å. Its energy and levels include that rearrangement. "}, {"member": "at a depth of 1.5 Å (O117, which was bonded to two In and one Ga)", "note": "In HSE06's charge +5 the passivated vacancy has moved or spread, by the test that the bare one has. Such a charge's energies and levels include that rearrangement. With the passivant: In r²SCAN charge +3 lies 0.18 eV lower, by its relaxation alone, once the defect has moved to a site nearby, which isn't counted here. With the passivant: In HSE06 these atoms have left their sites in the clean stack, by up to 2.9 Å: in charge +5, N271 and O130; in charge +4 and +3, O130. The energies and levels of such a charge include that rearrangement. With the passivant: In charge +5 the atoms ended in different forms in HSE06 and r²SCAN, so part of their difference is one of structure. With the passivant: In HSE06's charge +5, +4 and −1 the stack has rebonded well beyond the defect, and an atom over 5 Å away has moved by over 1 Å. Its energy and levels include that rearrangement. "}, {"member": "at a depth of 2.4 Å (O74, which was bonded to two Ga and one Zn)", "note": "In HSE06's charge +4 and +3 the passivated vacancy has moved or spread, by the test that the bare one has. Such a charge's energies and levels include that rearrangement. Bare: In r²SCAN charge +2 lies 0.78 eV lower, by its relaxation alone, once the defect has moved to a site nearby, which isn't counted here. With the passivant: In HSE06 these atoms have left their sites in the clean stack, by up to 3.0 Å: in charge +5 and +4, Zn60, O81 and O140; in charge +3, N271 and O81; in charge +2 and +1, O81. The energies and levels of such a charge include that rearrangement. With the passivant: In HSE06's charge +5 and +4 the stack has rebonded well beyond the defect, and an atom over 5 Å away has moved by over 1 Å. Its energy and levels include that rearrangement. ", "TASK": 0.8}, {"member": "at a depth of 6.4 Å (O75, which was bonded to two In and two Zn)", "note": "In HSE06 these two charges are never the lowest together. In HSE06's charge +5 the passivant has left the vacancy's neighbours, and bonds only to O224 and O258. That charge's energies and levels are those of the open vacancy with the passivant beside it. In HSE06's charge +4, +2 and +1 the passivated vacancy has moved or spread, by the test that the bare one has. Such a charge's energies and levels include that rearrangement. Bare: In HSE06's charge +2 every held start rebonded, so that the defect left the site at which it was made, or spread into the glass. A level to a charge that stayed includes that rearrangement, which needn't be undone when the carrier returns. With the passivant: In HSE06 these atoms have left their sites in the clean stack, by up to 2.1 Å: in charge +5, O224 and O258; in charge +4, N271, O224 and O258; in charge +3, +2 and +1, N271, Zn41 and O224. The energies and levels of such a charge include that rearrangement. With the passivant: In HSE06's charge +5 the stack has rebonded well beyond the defect, and an atom over 5 Å away has moved by over 1 Å. Its energy and levels include that rearrangement. With the passivant: In HSE06 the far atoms' potential fits the model of charge +5 poorly, so its correction is less sure. "}]}, {"quantity": "the level +5/+2 with the passivant, in eV over the valence edge of amorphous InGaZnO₄", "methods_and_checks": ["Plane-wave PAW DFT, with waves that fade out about a cutoff of 510 eV and end at 561, the one k-point (¼, ¼, ¼) and 0.01 eV of Gaussian smearing. The meta-GGA r²SCAN and the screened hybrid HSE06 each relaxed all the atoms, at a fixed lattice. The learned potential PET-MAD proposed the forms. Each defect is in its lowest held charge, and a group such as OH is whole unless a note says otherwise. A layer's band edges are calculated apart, in the same functional on a k-mesh, and lined up by the potential at its inner atoms. They are the bulk material's, and lack a thin layer's confinement, though a monolayer's are those of the lone sheet. A crystal's have r²SCAN's shift from spin–orbit coupling, which nothing else has, and a glass's lie in the tails of its bands. Against 10 measured activation energies of H₂'s reaction with dangling bonds and of the H's loss, with zero-point terms, HSE06 was 0.35 eV off on average (16% of their size). That missed our marks, but beat predicting no change between like cases. The others' mean misses were: HISS 0.36 eV (17%), r²SCAN 0.39 eV (18%). At the Si and Ge of a channel, its barriers counted from H₂ in the gas were on average 0.33 eV too low (21%), and its energies to free an H atom 0.48 eV too high (18%). Some of the measured barriers count from H₂ dissolved in the oxide, which could move that first error by 0.1 eV (6%) either way. Those are all in Si, SiGe, SiC or SiO₂, and no other material's, passivant's or step's energy was checked. r²SCAN's anharmonic X–H stretches were on average 2.6% from 12 measured ones, some of them on free surfaces. That failed our check, as it did no better between like cases than predicting no change. Against 10 measured levels of dangling bonds at Si and SiC under SiO₂, HSE06 was 0.58 eV off on average (28% of the gap). That failed our check, as it did no better between like cases than predicting no change. On Si its +1/0 levels were on average 0.31 eV too low (28%), and its 0/−1 levels 0.13 eV too high (12%). On SiC those of a C adatom over a second-layer C, which may not be the measured centre, were 2.01 eV too high (62%). Against 46 measured levels of main-group defects in bulk crystals, placed in the middle of such stacks' channels, HSE06 gave a value for 43, and was 0.13 eV off on average (7% of the gap). That missed our marks, but beat predicting no change between like cases. Against 24 measured levels of transition metals placed likewise, HSE06 was 0.18 eV off on average (13% of the gap). That passed our check. Against 9 measured levels in insulators, which are less surely assigned, HSE06 gave a value for 7, and was 0.54 eV off on average (8% of the insulator's calculated gap), mostly too low. That missed our marks, but beat predicting no change between like cases. Against 36 measured valence offsets at insulators, HSE06 was 0.73 eV off on average (36% of their size), mostly too low. That missed our marks, but beat predicting no change between like cases. HSE06's isotropic hyperfine couplings were a median of 22% from 9 measured ones. That missed our marks, but beat predicting no change between like cases. For amorphous Al₂O₃ on amorphous InGaZnO₄, the HSE06 barrier for holes from amorphous InGaZnO₄ into amorphous Al₂O₃, as a mean over its interfaces, is 1.21 eV (127%) under one laboratory's measurement, and has the opposite sign, so which side's band edge is the higher is probably wrong here."], "members": [{"member": "at a depth of 0.2 Å (O216, which was bonded to one Al, one Ga and one Zn)", "note": "In HSE06's charge +5 and +4 the passivated vacancy has moved or spread, by the test that the bare one has. Such a charge's energies and levels include that rearrangement. Bare: In r²SCAN charge +2 lies 0.15 eV lower, by its relaxation alone, once the defect has moved to a site nearby, which isn't counted here. With the passivant: In HSE06 these atoms have left their sites in the clean stack, by up to 3.7 Å: in charge +5, N271, Ga6, O246 and O266; in charge +4, N271, Ga6, Zn60, O246 and O266; in charge +3 and +2, O266. The energies and levels of such a charge include that rearrangement. With the passivant: In charge +4 the atoms ended in different forms in HSE06 and r²SCAN, so part of their difference is one of structure. With the passivant: In HSE06's charge +4 the stack has rebonded well beyond the defect, and an atom over 5 Å away has moved by over 1 Å. Its energy and levels include that rearrangement. "}, {"member": "at a depth of 1.5 Å (O117, which was bonded to two In and one Ga)", "note": "In HSE06's charge +5 the passivated vacancy has moved or spread, by the test that the bare one has. Such a charge's energies and levels include that rearrangement. With the passivant: In r²SCAN charge +3 lies 0.18 eV lower, by its relaxation alone, once the defect has moved to a site nearby, which isn't counted here. With the passivant: In HSE06 these atoms have left their sites in the clean stack, by up to 2.9 Å: in charge +5, N271 and O130; in charge +4 and +3, O130. The energies and levels of such a charge include that rearrangement. With the passivant: In charge +5 the atoms ended in different forms in HSE06 and r²SCAN, so part of their difference is one of structure. With the passivant: In HSE06's charge +5, +4 and −1 the stack has rebonded well beyond the defect, and an atom over 5 Å away has moved by over 1 Å. Its energy and levels include that rearrangement. "}]}, {"quantity": "the level +4/+3 with the passivant, in eV over the valence edge of amorphous InGaZnO₄", "methods_and_checks": ["Plane-wave PAW DFT, with waves that fade out about a cutoff of 510 eV and end at 561, the one k-point (¼, ¼, ¼) and 0.01 eV of Gaussian smearing. The meta-GGA r²SCAN and the screened hybrid HSE06 each relaxed all the atoms, at a fixed lattice. The learned potential PET-MAD proposed the forms. Each defect is in its lowest held charge, and a group such as OH is whole unless a note says otherwise. A layer's band edges are calculated apart, in the same functional on a k-mesh, and lined up by the potential at its inner atoms. They are the bulk material's, and lack a thin layer's confinement, though a monolayer's are those of the lone sheet. A crystal's have r²SCAN's shift from spin–orbit coupling, which nothing else has, and a glass's lie in the tails of its bands. Against 10 measured activation energies of H₂'s reaction with dangling bonds and of the H's loss, with zero-point terms, HSE06 was 0.35 eV off on average (16% of their size). That missed our marks, but beat predicting no change between like cases. The others' mean misses were: HISS 0.36 eV (17%), r²SCAN 0.39 eV (18%). At the Si and Ge of a channel, its barriers counted from H₂ in the gas were on average 0.33 eV too low (21%), and its energies to free an H atom 0.48 eV too high (18%). Some of the measured barriers count from H₂ dissolved in the oxide, which could move that first error by 0.1 eV (6%) either way. Those are all in Si, SiGe, SiC or SiO₂, and no other material's, passivant's or step's energy was checked. r²SCAN's anharmonic X–H stretches were on average 2.6% from 12 measured ones, some of them on free surfaces. That failed our check, as it did no better between like cases than predicting no change. Against 10 measured levels of dangling bonds at Si and SiC under SiO₂, HSE06 was 0.58 eV off on average (28% of the gap). That failed our check, as it did no better between like cases than predicting no change. On Si its +1/0 levels were on average 0.31 eV too low (28%), and its 0/−1 levels 0.13 eV too high (12%). On SiC those of a C adatom over a second-layer C, which may not be the measured centre, were 2.01 eV too high (62%). Against 46 measured levels of main-group defects in bulk crystals, placed in the middle of such stacks' channels, HSE06 gave a value for 43, and was 0.13 eV off on average (7% of the gap). That missed our marks, but beat predicting no change between like cases. Against 24 measured levels of transition metals placed likewise, HSE06 was 0.18 eV off on average (13% of the gap). That passed our check. Against 9 measured levels in insulators, which are less surely assigned, HSE06 gave a value for 7, and was 0.54 eV off on average (8% of the insulator's calculated gap), mostly too low. That missed our marks, but beat predicting no change between like cases. Against 36 measured valence offsets at insulators, HSE06 was 0.73 eV off on average (36% of their size), mostly too low. That missed our marks, but beat predicting no change between like cases. HSE06's isotropic hyperfine couplings were a median of 22% from 9 measured ones. That missed our marks, but beat predicting no change between like cases. For amorphous Al₂O₃ on amorphous InGaZnO₄, the HSE06 barrier for holes from amorphous InGaZnO₄ into amorphous Al₂O₃, as a mean over its interfaces, is 1.21 eV (127%) under one laboratory's measurement, and has the opposite sign, so which side's band edge is the higher is probably wrong here."], "members": [{"member": "at a depth of 0.2 Å (O216, which was bonded to one Al, one Ga and one Zn)", "note": "In HSE06 these two charges are never the lowest together. In HSE06's charge +5 and +4 the passivated vacancy has moved or spread, by the test that the bare one has. Such a charge's energies and levels include that rearrangement. Bare: In r²SCAN charge +2 lies 0.15 eV lower, by its relaxation alone, once the defect has moved to a site nearby, which isn't counted here. With the passivant: In HSE06 these atoms have left their sites in the clean stack, by up to 3.7 Å: in charge +5, N271, Ga6, O246 and O266; in charge +4, N271, Ga6, Zn60, O246 and O266; in charge +3 and +2, O266. The energies and levels of such a charge include that rearrangement. With the passivant: In charge +4 the atoms ended in different forms in HSE06 and r²SCAN, so part of their difference is one of structure. With the passivant: In HSE06's charge +4 the stack has rebonded well beyond the defect, and an atom over 5 Å away has moved by over 1 Å. Its energy and levels include that rearrangement. ", "HSE06": 2.9, "HISS": 3.5, "TASK": 1.47, "r²SCAN": 0.81}, {"member": "at a depth of 1.5 Å (O117, which was bonded to two In and one Ga)", "note": "In HSE06 these two charges are never the lowest together. In HSE06's charge +5 the passivated vacancy has moved or spread, by the test that the bare one has. Such a charge's energies and levels include that rearrangement. With the passivant: In r²SCAN charge +3 lies 0.18 eV lower, by its relaxation alone, once the defect has moved to a site nearby, which isn't counted here. With the passivant: In HSE06 these atoms have left their sites in the clean stack, by up to 2.9 Å: in charge +5, N271 and O130; in charge +4 and +3, O130. The energies and levels of such a charge include that rearrangement. With the passivant: In charge +5 the atoms ended in different forms in HSE06 and r²SCAN, so part of their difference is one of structure. With the passivant: In HSE06's charge +5, +4 and −1 the stack has rebonded well beyond the defect, and an atom over 5 Å away has moved by over 1 Å. Its energy and levels include that rearrangement. ", "TASK": 0.02}, {"member": "at a depth of 2.4 Å (O74, which was bonded to two Ga and one Zn)", "note": "In HSE06 these two charges are never the lowest together. In HSE06's charge +4 and +3 the passivated vacancy has moved or spread, by the test that the bare one has. Such a charge's energies and levels include that rearrangement. Bare: In r²SCAN charge +2 lies 0.78 eV lower, by its relaxation alone, once the defect has moved to a site nearby, which isn't counted here. With the passivant: In HSE06 these atoms have left their sites in the clean stack, by up to 3.0 Å: in charge +5 and +4, Zn60, O81 and O140; in charge +3, N271 and O81; in charge +2 and +1, O81. The energies and levels of such a charge include that rearrangement. With the passivant: In HSE06's charge +5 and +4 the stack has rebonded well beyond the defect, and an atom over 5 Å away has moved by over 1 Å. Its energy and levels include that rearrangement. ", "HSE06": 2.73, "HISS": 3.24, "r²SCAN": 1.58}, {"member": "at a depth of 6.4 Å (O75, which was bonded to two In and two Zn)", "note": "In HSE06 these two charges are never the lowest together. In HSE06's charge +5 the passivant has left the vacancy's neighbours, and bonds only to O224 and O258. That charge's energies and levels are those of the open vacancy with the passivant beside it. In HSE06's charge +4, +2 and +1 the passivated vacancy has moved or spread, by the test that the bare one has. Such a charge's energies and levels include that rearrangement. Bare: In HSE06's charge +2 every held start rebonded, so that the defect left the site at which it was made, or spread into the glass. A level to a charge that stayed includes that rearrangement, which needn't be undone when the carrier returns. With the passivant: In HSE06 these atoms have left their sites in the clean stack, by up to 2.1 Å: in charge +5, O224 and O258; in charge +4, N271, O224 and O258; in charge +3, +2 and +1, N271, Zn41 and O224. The energies and levels of such a charge include that rearrangement. With the passivant: In HSE06's charge +5 the stack has rebonded well beyond the defect, and an atom over 5 Å away has moved by over 1 Å. Its energy and levels include that rearrangement. With the passivant: In HSE06 the far atoms' potential fits the model of charge +5 poorly, so its correction is less sure. ", "TASK": -0.82, "r²SCAN": -0.33}]}, {"quantity": "the level +4/+2 with the passivant, in eV over the valence edge of amorphous InGaZnO₄", "methods_and_checks": ["Plane-wave PAW DFT, with waves that fade out about a cutoff of 510 eV and end at 561, the one k-point (¼, ¼, ¼) and 0.01 eV of Gaussian smearing. The meta-GGA r²SCAN and the screened hybrid HSE06 each relaxed all the atoms, at a fixed lattice. The learned potential PET-MAD proposed the forms. Each defect is in its lowest held charge, and a group such as OH is whole unless a note says otherwise. A layer's band edges are calculated apart, in the same functional on a k-mesh, and lined up by the potential at its inner atoms. They are the bulk material's, and lack a thin layer's confinement, though a monolayer's are those of the lone sheet. A crystal's have r²SCAN's shift from spin–orbit coupling, which nothing else has, and a glass's lie in the tails of its bands. Against 10 measured activation energies of H₂'s reaction with dangling bonds and of the H's loss, with zero-point terms, HSE06 was 0.35 eV off on average (16% of their size). That missed our marks, but beat predicting no change between like cases. The others' mean misses were: HISS 0.36 eV (17%), r²SCAN 0.39 eV (18%). At the Si and Ge of a channel, its barriers counted from H₂ in the gas were on average 0.33 eV too low (21%), and its energies to free an H atom 0.48 eV too high (18%). Some of the measured barriers count from H₂ dissolved in the oxide, which could move that first error by 0.1 eV (6%) either way. Those are all in Si, SiGe, SiC or SiO₂, and no other material's, passivant's or step's energy was checked. r²SCAN's anharmonic X–H stretches were on average 2.6% from 12 measured ones, some of them on free surfaces. That failed our check, as it did no better between like cases than predicting no change. Against 10 measured levels of dangling bonds at Si and SiC under SiO₂, HSE06 was 0.58 eV off on average (28% of the gap). That failed our check, as it did no better between like cases than predicting no change. On Si its +1/0 levels were on average 0.31 eV too low (28%), and its 0/−1 levels 0.13 eV too high (12%). On SiC those of a C adatom over a second-layer C, which may not be the measured centre, were 2.01 eV too high (62%). Against 46 measured levels of main-group defects in bulk crystals, placed in the middle of such stacks' channels, HSE06 gave a value for 43, and was 0.13 eV off on average (7% of the gap). That missed our marks, but beat predicting no change between like cases. Against 24 measured levels of transition metals placed likewise, HSE06 was 0.18 eV off on average (13% of the gap). That passed our check. Against 9 measured levels in insulators, which are less surely assigned, HSE06 gave a value for 7, and was 0.54 eV off on average (8% of the insulator's calculated gap), mostly too low. That missed our marks, but beat predicting no change between like cases. Against 36 measured valence offsets at insulators, HSE06 was 0.73 eV off on average (36% of their size), mostly too low. That missed our marks, but beat predicting no change between like cases. HSE06's isotropic hyperfine couplings were a median of 22% from 9 measured ones. That missed our marks, but beat predicting no change between like cases. For amorphous Al₂O₃ on amorphous InGaZnO₄, the HSE06 barrier for holes from amorphous InGaZnO₄ into amorphous Al₂O₃, as a mean over its interfaces, is 1.21 eV (127%) under one laboratory's measurement, and has the opposite sign, so which side's band edge is the higher is probably wrong here."], "members": [{"member": "at a depth of 0.2 Å (O216, which was bonded to one Al, one Ga and one Zn)", "note": "In HSE06's charge +5 and +4 the passivated vacancy has moved or spread, by the test that the bare one has. Such a charge's energies and levels include that rearrangement. Bare: In r²SCAN charge +2 lies 0.15 eV lower, by its relaxation alone, once the defect has moved to a site nearby, which isn't counted here. With the passivant: In HSE06 these atoms have left their sites in the clean stack, by up to 3.7 Å: in charge +5, N271, Ga6, O246 and O266; in charge +4, N271, Ga6, Zn60, O246 and O266; in charge +3 and +2, O266. The energies and levels of such a charge include that rearrangement. With the passivant: In charge +4 the atoms ended in different forms in HSE06 and r²SCAN, so part of their difference is one of structure. With the passivant: In HSE06's charge +4 the stack has rebonded well beyond the defect, and an atom over 5 Å away has moved by over 1 Å. Its energy and levels include that rearrangement. ", "HSE06": 2.16, "HISS": 2.68, "TASK": 1.28, "r²SCAN": 0.7}, {"member": "at a depth of 1.5 Å (O117, which was bonded to two In and one Ga)", "note": "In HSE06's charge +5 the passivated vacancy has moved or spread, by the test that the bare one has. Such a charge's energies and levels include that rearrangement. With the passivant: In r²SCAN charge +3 lies 0.18 eV lower, by its relaxation alone, once the defect has moved to a site nearby, which isn't counted here. With the passivant: In HSE06 these atoms have left their sites in the clean stack, by up to 2.9 Å: in charge +5, N271 and O130; in charge +4 and +3, O130. The energies and levels of such a charge include that rearrangement. With the passivant: In charge +5 the atoms ended in different forms in HSE06 and r²SCAN, so part of their difference is one of structure. With the passivant: In HSE06's charge +5, +4 and −1 the stack has rebonded well beyond the defect, and an atom over 5 Å away has moved by over 1 Å. Its energy and levels include that rearrangement. "}]}, {"quantity": "the level +3/+2 with the passivant, in eV over the valence edge of amorphous InGaZnO₄", "methods_and_checks": ["Plane-wave PAW DFT, with waves that fade out about a cutoff of 510 eV and end at 561, the one k-point (¼, ¼, ¼) and 0.01 eV of Gaussian smearing. The meta-GGA r²SCAN and the screened hybrid HSE06 each relaxed all the atoms, at a fixed lattice. The learned potential PET-MAD proposed the forms. Each defect is in its lowest held charge, and a group such as OH is whole unless a note says otherwise. A layer's band edges are calculated apart, in the same functional on a k-mesh, and lined up by the potential at its inner atoms. They are the bulk material's, and lack a thin layer's confinement, though a monolayer's are those of the lone sheet. A crystal's have r²SCAN's shift from spin–orbit coupling, which nothing else has, and a glass's lie in the tails of its bands. Against 10 measured activation energies of H₂'s reaction with dangling bonds and of the H's loss, with zero-point terms, HSE06 was 0.35 eV off on average (16% of their size). That missed our marks, but beat predicting no change between like cases. The others' mean misses were: HISS 0.36 eV (17%), r²SCAN 0.39 eV (18%). At the Si and Ge of a channel, its barriers counted from H₂ in the gas were on average 0.33 eV too low (21%), and its energies to free an H atom 0.48 eV too high (18%). Some of the measured barriers count from H₂ dissolved in the oxide, which could move that first error by 0.1 eV (6%) either way. Those are all in Si, SiGe, SiC or SiO₂, and no other material's, passivant's or step's energy was checked. r²SCAN's anharmonic X–H stretches were on average 2.6% from 12 measured ones, some of them on free surfaces. That failed our check, as it did no better between like cases than predicting no change. Against 10 measured levels of dangling bonds at Si and SiC under SiO₂, HSE06 was 0.58 eV off on average (28% of the gap). That failed our check, as it did no better between like cases than predicting no change. On Si its +1/0 levels were on average 0.31 eV too low (28%), and its 0/−1 levels 0.13 eV too high (12%). On SiC those of a C adatom over a second-layer C, which may not be the measured centre, were 2.01 eV too high (62%). Against 46 measured levels of main-group defects in bulk crystals, placed in the middle of such stacks' channels, HSE06 gave a value for 43, and was 0.13 eV off on average (7% of the gap). That missed our marks, but beat predicting no change between like cases. Against 24 measured levels of transition metals placed likewise, HSE06 was 0.18 eV off on average (13% of the gap). That passed our check. Against 9 measured levels in insulators, which are less surely assigned, HSE06 gave a value for 7, and was 0.54 eV off on average (8% of the insulator's calculated gap), mostly too low. That missed our marks, but beat predicting no change between like cases. Against 36 measured valence offsets at insulators, HSE06 was 0.73 eV off on average (36% of their size), mostly too low. That missed our marks, but beat predicting no change between like cases. HSE06's isotropic hyperfine couplings were a median of 22% from 9 measured ones. That missed our marks, but beat predicting no change between like cases. For amorphous Al₂O₃ on amorphous InGaZnO₄, the HSE06 barrier for holes from amorphous InGaZnO₄ into amorphous Al₂O₃, as a mean over its interfaces, is 1.21 eV (127%) under one laboratory's measurement, and has the opposite sign, so which side's band edge is the higher is probably wrong here."], "members": [{"member": "at a depth of 0.2 Å (O216, which was bonded to one Al, one Ga and one Zn)", "note": "In HSE06 these two charges are never the lowest together. In HSE06's charge +5 and +4 the passivated vacancy has moved or spread, by the test that the bare one has. Such a charge's energies and levels include that rearrangement. Bare: In r²SCAN charge +2 lies 0.15 eV lower, by its relaxation alone, once the defect has moved to a site nearby, which isn't counted here. With the passivant: In HSE06 these atoms have left their sites in the clean stack, by up to 3.7 Å: in charge +5, N271, Ga6, O246 and O266; in charge +4, N271, Ga6, Zn60, O246 and O266; in charge +3 and +2, O266. The energies and levels of such a charge include that rearrangement. With the passivant: In charge +4 the atoms ended in different forms in HSE06 and r²SCAN, so part of their difference is one of structure. With the passivant: In HSE06's charge +4 the stack has rebonded well beyond the defect, and an atom over 5 Å away has moved by over 1 Å. Its energy and levels include that rearrangement. ", "HSE06": 1.42, "HISS": 1.86, "TASK": 1.1, "r²SCAN": 0.6}, {"member": "at a depth of 1.5 Å (O117, which was bonded to two In and one Ga)", "note": "In HSE06 these two charges are never the lowest together. In HSE06's charge +5 the passivated vacancy has moved or spread, by the test that the bare one has. Such a charge's energies and levels include that rearrangement. With the passivant: In r²SCAN charge +3 lies 0.18 eV lower, by its relaxation alone, once the defect has moved to a site nearby, which isn't counted here. With the passivant: In HSE06 these atoms have left their sites in the clean stack, by up to 2.9 Å: in charge +5, N271 and O130; in charge +4 and +3, O130. The energies and levels of such a charge include that rearrangement. With the passivant: In charge +5 the atoms ended in different forms in HSE06 and r²SCAN, so part of their difference is one of structure. With the passivant: In HSE06's charge +5, +4 and −1 the stack has rebonded well beyond the defect, and an atom over 5 Å away has moved by over 1 Å. Its energy and levels include that rearrangement. ", "HSE06": 1.34, "HISS": 1.9, "TASK": 0.6, "r²SCAN": 0.36}, {"member": "at a depth of 2.4 Å (O74, which was bonded to two Ga and one Zn)", "note": "In HSE06 these two charges are never the lowest together. In HSE06's charge +4 and +3 the passivated vacancy has moved or spread, by the test that the bare one has. Such a charge's energies and levels include that rearrangement. Bare: In r²SCAN charge +2 lies 0.78 eV lower, by its relaxation alone, once the defect has moved to a site nearby, which isn't counted here. With the passivant: In HSE06 these atoms have left their sites in the clean stack, by up to 3.0 Å: in charge +5 and +4, Zn60, O81 and O140; in charge +3, N271 and O81; in charge +2 and +1, O81. The energies and levels of such a charge include that rearrangement. With the passivant: In HSE06's charge +5 and +4 the stack has rebonded well beyond the defect, and an atom over 5 Å away has moved by over 1 Å. Its energy and levels include that rearrangement. ", "HSE06": 1.35, "HISS": 1.9, "TASK": 0.81, "r²SCAN": 0.46}, {"member": "at a depth of 6.4 Å (O75, which was bonded to two In and two Zn)", "note": "In HSE06's charge +5 the passivant has left the vacancy's neighbours, and bonds only to O224 and O258. That charge's energies and levels are those of the open vacancy with the passivant beside it. In HSE06's charge +4, +2 and +1 the passivated vacancy has moved or spread, by the test that the bare one has. Such a charge's energies and levels include that rearrangement. Bare: In HSE06's charge +2 every held start rebonded, so that the defect left the site at which it was made, or spread into the glass. A level to a charge that stayed includes that rearrangement, which needn't be undone when the carrier returns. With the passivant: In HSE06 these atoms have left their sites in the clean stack, by up to 2.1 Å: in charge +5, O224 and O258; in charge +4, N271, O224 and O258; in charge +3, +2 and +1, N271, Zn41 and O224. The energies and levels of such a charge include that rearrangement. With the passivant: In HSE06's charge +5 the stack has rebonded well beyond the defect, and an atom over 5 Å away has moved by over 1 Å. Its energy and levels include that rearrangement. With the passivant: In HSE06 the far atoms' potential fits the model of charge +5 poorly, so its correction is less sure. ", "HSE06": 1.86, "HISS": 2.33, "TASK": 1.4, "r²SCAN": 1.03}], "agreement": {"margin": 0.05, "HISS against HSE06": {"on_each_member's_sign": {"agree": 4, "disagree": 0}, "on_each_pair's_order": {"agree": 3, "disagree": 0, "too_close_to_tell": 3}, "mean_difference": 0.505, "mean_absolute_difference_as_percent_of_the_mean_size": 33.8, "mean_absolute_difference_in_changes_between_members_as_percent_of_their_mean_size": 27.0}, "TASK against HSE06": {"on_each_member's_sign": {"agree": 4, "disagree": 0}, "on_each_pair's_order": {"agree": 5, "disagree": 0, "too_close_to_tell": 1}, "mean_difference": -0.515, "mean_absolute_difference_as_percent_of_the_mean_size": 34.5, "mean_absolute_difference_in_changes_between_members_as_percent_of_their_mean_size": 82.2}, "r²SCAN against HSE06": {"on_each_member's_sign": {"agree": 4, "disagree": 0}, "on_each_pair's_order": {"agree": 5, "disagree": 0, "too_close_to_tell": 1}, "mean_difference": -0.88, "mean_absolute_difference_as_percent_of_the_mean_size": 59.0, "mean_absolute_difference_in_changes_between_members_as_percent_of_their_mean_size": 33.1}}}, {"quantity": "the level +2/+1 with the passivant, in eV over the valence edge of amorphous InGaZnO₄", "methods_and_checks": ["Plane-wave PAW DFT, with waves that fade out about a cutoff of 510 eV and end at 561, the one k-point (¼, ¼, ¼) and 0.01 eV of Gaussian smearing. The meta-GGA r²SCAN and the screened hybrid HSE06 each relaxed all the atoms, at a fixed lattice. The learned potential PET-MAD proposed the forms. Each defect is in its lowest held charge, and a group such as OH is whole unless a note says otherwise. A layer's band edges are calculated apart, in the same functional on a k-mesh, and lined up by the potential at its inner atoms. They are the bulk material's, and lack a thin layer's confinement, though a monolayer's are those of the lone sheet. A crystal's have r²SCAN's shift from spin–orbit coupling, which nothing else has, and a glass's lie in the tails of its bands. Against 10 measured activation energies of H₂'s reaction with dangling bonds and of the H's loss, with zero-point terms, HSE06 was 0.35 eV off on average (16% of their size). That missed our marks, but beat predicting no change between like cases. The others' mean misses were: HISS 0.36 eV (17%), r²SCAN 0.39 eV (18%). At the Si and Ge of a channel, its barriers counted from H₂ in the gas were on average 0.33 eV too low (21%), and its energies to free an H atom 0.48 eV too high (18%). Some of the measured barriers count from H₂ dissolved in the oxide, which could move that first error by 0.1 eV (6%) either way. Those are all in Si, SiGe, SiC or SiO₂, and no other material's, passivant's or step's energy was checked. r²SCAN's anharmonic X–H stretches were on average 2.6% from 12 measured ones, some of them on free surfaces. That failed our check, as it did no better between like cases than predicting no change. Against 10 measured levels of dangling bonds at Si and SiC under SiO₂, HSE06 was 0.58 eV off on average (28% of the gap). That failed our check, as it did no better between like cases than predicting no change. On Si its +1/0 levels were on average 0.31 eV too low (28%), and its 0/−1 levels 0.13 eV too high (12%). On SiC those of a C adatom over a second-layer C, which may not be the measured centre, were 2.01 eV too high (62%). Against 46 measured levels of main-group defects in bulk crystals, placed in the middle of such stacks' channels, HSE06 gave a value for 43, and was 0.13 eV off on average (7% of the gap). That missed our marks, but beat predicting no change between like cases. Against 24 measured levels of transition metals placed likewise, HSE06 was 0.18 eV off on average (13% of the gap). That passed our check. Against 9 measured levels in insulators, which are less surely assigned, HSE06 gave a value for 7, and was 0.54 eV off on average (8% of the insulator's calculated gap), mostly too low. That missed our marks, but beat predicting no change between like cases. Against 36 measured valence offsets at insulators, HSE06 was 0.73 eV off on average (36% of their size), mostly too low. That missed our marks, but beat predicting no change between like cases. HSE06's isotropic hyperfine couplings were a median of 22% from 9 measured ones. That missed our marks, but beat predicting no change between like cases. For amorphous Al₂O₃ on amorphous InGaZnO₄, the HSE06 barrier for holes from amorphous InGaZnO₄ into amorphous Al₂O₃, as a mean over its interfaces, is 1.21 eV (127%) under one laboratory's measurement, and has the opposite sign, so which side's band edge is the higher is probably wrong here."], "members": [{"member": "at a depth of 0.2 Å (O216, which was bonded to one Al, one Ga and one Zn)", "note": "In HSE06 these two charges are never the lowest together. In HSE06's charge +5 and +4 the passivated vacancy has moved or spread, by the test that the bare one has. Such a charge's energies and levels include that rearrangement. Bare: In r²SCAN charge +2 lies 0.15 eV lower, by its relaxation alone, once the defect has moved to a site nearby, which isn't counted here. With the passivant: In HSE06 these atoms have left their sites in the clean stack, by up to 3.7 Å: in charge +5, N271, Ga6, O246 and O266; in charge +4, N271, Ga6, Zn60, O246 and O266; in charge +3 and +2, O266. The energies and levels of such a charge include that rearrangement. With the passivant: In charge +4 the atoms ended in different forms in HSE06 and r²SCAN, so part of their difference is one of structure. With the passivant: In HSE06's charge +4 the stack has rebonded well beyond the defect, and an atom over 5 Å away has moved by over 1 Å. Its energy and levels include that rearrangement. ", "HSE06": 2.52, "HISS": 3.28, "TASK": 1.19}, {"member": "at a depth of 1.5 Å (O117, which was bonded to two In and one Ga)", "note": "In HSE06's charge +5 the passivated vacancy has moved or spread, by the test that the bare one has. Such a charge's energies and levels include that rearrangement. With the passivant: In r²SCAN charge +3 lies 0.18 eV lower, by its relaxation alone, once the defect has moved to a site nearby, which isn't counted here. With the passivant: In HSE06 these atoms have left their sites in the clean stack, by up to 2.9 Å: in charge +5, N271 and O130; in charge +4 and +3, O130. The energies and levels of such a charge include that rearrangement. With the passivant: In charge +5 the atoms ended in different forms in HSE06 and r²SCAN, so part of their difference is one of structure. With the passivant: In HSE06's charge +5, +4 and −1 the stack has rebonded well beyond the defect, and an atom over 5 Å away has moved by over 1 Å. Its energy and levels include that rearrangement. ", "HSE06": 1.81, "HISS": 2.46, "TASK": 0.82, "r²SCAN": 0.87}, {"member": "at a depth of 2.4 Å (O74, which was bonded to two Ga and one Zn)", "note": "In HSE06 these two charges are never the lowest together. In HSE06's charge +4 and +3 the passivated vacancy has moved or spread, by the test that the bare one has. Such a charge's energies and levels include that rearrangement. Bare: In r²SCAN charge +2 lies 0.78 eV lower, by its relaxation alone, once the defect has moved to a site nearby, which isn't counted here. With the passivant: In HSE06 these atoms have left their sites in the clean stack, by up to 3.0 Å: in charge +5 and +4, Zn60, O81 and O140; in charge +3, N271 and O81; in charge +2 and +1, O81. The energies and levels of such a charge include that rearrangement. With the passivant: In HSE06's charge +5 and +4 the stack has rebonded well beyond the defect, and an atom over 5 Å away has moved by over 1 Å. Its energy and levels include that rearrangement. ", "TASK": 0.76, "r²SCAN": 0.78}, {"member": "at a depth of 6.4 Å (O75, which was bonded to two In and two Zn)", "note": "In HSE06 these two charges are never the lowest together. In HSE06's charge +5 the passivant has left the vacancy's neighbours, and bonds only to O224 and O258. That charge's energies and levels are those of the open vacancy with the passivant beside it. In HSE06's charge +4, +2 and +1 the passivated vacancy has moved or spread, by the test that the bare one has. Such a charge's energies and levels include that rearrangement. Bare: In HSE06's charge +2 every held start rebonded, so that the defect left the site at which it was made, or spread into the glass. A level to a charge that stayed includes that rearrangement, which needn't be undone when the carrier returns. With the passivant: In HSE06 these atoms have left their sites in the clean stack, by up to 2.1 Å: in charge +5, O224 and O258; in charge +4, N271, O224 and O258; in charge +3, +2 and +1, N271, Zn41 and O224. The energies and levels of such a charge include that rearrangement. With the passivant: In HSE06's charge +5 the stack has rebonded well beyond the defect, and an atom over 5 Å away has moved by over 1 Å. Its energy and levels include that rearrangement. With the passivant: In HSE06 the far atoms' potential fits the model of charge +5 poorly, so its correction is less sure. ", "HSE06": 2.35, "HISS": 3.05, "TASK": 1.26, "r²SCAN": 1.36}]}, {"quantity": "the level +1/0 with the passivant, in eV over the valence edge of amorphous InGaZnO₄", "methods_and_checks": ["Plane-wave PAW DFT, with waves that fade out about a cutoff of 510 eV and end at 561, the one k-point (¼, ¼, ¼) and 0.01 eV of Gaussian smearing. The meta-GGA r²SCAN and the screened hybrid HSE06 each relaxed all the atoms, at a fixed lattice. The learned potential PET-MAD proposed the forms. Each defect is in its lowest held charge, and a group such as OH is whole unless a note says otherwise. A layer's band edges are calculated apart, in the same functional on a k-mesh, and lined up by the potential at its inner atoms. They are the bulk material's, and lack a thin layer's confinement, though a monolayer's are those of the lone sheet. A crystal's have r²SCAN's shift from spin–orbit coupling, which nothing else has, and a glass's lie in the tails of its bands. Against 10 measured activation energies of H₂'s reaction with dangling bonds and of the H's loss, with zero-point terms, HSE06 was 0.35 eV off on average (16% of their size). That missed our marks, but beat predicting no change between like cases. The others' mean misses were: HISS 0.36 eV (17%), r²SCAN 0.39 eV (18%). At the Si and Ge of a channel, its barriers counted from H₂ in the gas were on average 0.33 eV too low (21%), and its energies to free an H atom 0.48 eV too high (18%). Some of the measured barriers count from H₂ dissolved in the oxide, which could move that first error by 0.1 eV (6%) either way. Those are all in Si, SiGe, SiC or SiO₂, and no other material's, passivant's or step's energy was checked. r²SCAN's anharmonic X–H stretches were on average 2.6% from 12 measured ones, some of them on free surfaces. That failed our check, as it did no better between like cases than predicting no change. Against 10 measured levels of dangling bonds at Si and SiC under SiO₂, HSE06 was 0.58 eV off on average (28% of the gap). That failed our check, as it did no better between like cases than predicting no change. On Si its +1/0 levels were on average 0.31 eV too low (28%), and its 0/−1 levels 0.13 eV too high (12%). On SiC those of a C adatom over a second-layer C, which may not be the measured centre, were 2.01 eV too high (62%). Against 46 measured levels of main-group defects in bulk crystals, placed in the middle of such stacks' channels, HSE06 gave a value for 43, and was 0.13 eV off on average (7% of the gap). That missed our marks, but beat predicting no change between like cases. Against 24 measured levels of transition metals placed likewise, HSE06 was 0.18 eV off on average (13% of the gap). That passed our check. Against 9 measured levels in insulators, which are less surely assigned, HSE06 gave a value for 7, and was 0.54 eV off on average (8% of the insulator's calculated gap), mostly too low. That missed our marks, but beat predicting no change between like cases. Against 36 measured valence offsets at insulators, HSE06 was 0.73 eV off on average (36% of their size), mostly too low. That missed our marks, but beat predicting no change between like cases. HSE06's isotropic hyperfine couplings were a median of 22% from 9 measured ones. That missed our marks, but beat predicting no change between like cases. For amorphous Al₂O₃ on amorphous InGaZnO₄, the HSE06 barrier for holes from amorphous InGaZnO₄ into amorphous Al₂O₃, as a mean over its interfaces, is 1.21 eV (127%) under one laboratory's measurement, and has the opposite sign, so which side's band edge is the higher is probably wrong here."], "members": [{"member": "at a depth of 0.2 Å (O216, which was bonded to one Al, one Ga and one Zn)", "note": "In HSE06 these two charges are never the lowest together. In HSE06's charge +5 and +4 the passivated vacancy has moved or spread, by the test that the bare one has. Such a charge's energies and levels include that rearrangement. Bare: In r²SCAN charge +2 lies 0.15 eV lower, by its relaxation alone, once the defect has moved to a site nearby, which isn't counted here. With the passivant: In HSE06 these atoms have left their sites in the clean stack, by up to 3.7 Å: in charge +5, N271, Ga6, O246 and O266; in charge +4, N271, Ga6, Zn60, O246 and O266; in charge +3 and +2, O266. The energies and levels of such a charge include that rearrangement. With the passivant: In charge +4 the atoms ended in different forms in HSE06 and r²SCAN, so part of their difference is one of structure. With the passivant: In HSE06's charge +4 the stack has rebonded well beyond the defect, and an atom over 5 Å away has moved by over 1 Å. Its energy and levels include that rearrangement. ", "HSE06": 2.0, "TASK": 0.92, "r²SCAN": 0.91}, {"member": "at a depth of 1.5 Å (O117, which was bonded to two In and one Ga)", "note": "In HSE06 these two charges are never the lowest together. In HSE06's charge +5 the passivated vacancy has moved or spread, by the test that the bare one has. Such a charge's energies and levels include that rearrangement. With the passivant: In r²SCAN charge +3 lies 0.18 eV lower, by its relaxation alone, once the defect has moved to a site nearby, which isn't counted here. With the passivant: In HSE06 these atoms have left their sites in the clean stack, by up to 2.9 Å: in charge +5, N271 and O130; in charge +4 and +3, O130. The energies and levels of such a charge include that rearrangement. With the passivant: In charge +5 the atoms ended in different forms in HSE06 and r²SCAN, so part of their difference is one of structure. With the passivant: In HSE06's charge +5, +4 and −1 the stack has rebonded well beyond the defect, and an atom over 5 Å away has moved by over 1 Å. Its energy and levels include that rearrangement. ", "HSE06": 2.37, "HISS": 2.87, "TASK": 1.0, "r²SCAN": 1.25}, {"member": "at a depth of 2.4 Å (O74, which was bonded to two Ga and one Zn)", "note": "In HSE06 these two charges are never the lowest together. In HSE06's charge +4 and +3 the passivated vacancy has moved or spread, by the test that the bare one has. Such a charge's energies and levels include that rearrangement. Bare: In r²SCAN charge +2 lies 0.78 eV lower, by its relaxation alone, once the defect has moved to a site nearby, which isn't counted here. With the passivant: In HSE06 these atoms have left their sites in the clean stack, by up to 3.0 Å: in charge +5 and +4, Zn60, O81 and O140; in charge +3, N271 and O81; in charge +2 and +1, O81. The energies and levels of such a charge include that rearrangement. With the passivant: In HSE06's charge +5 and +4 the stack has rebonded well beyond the defect, and an atom over 5 Å away has moved by over 1 Å. Its energy and levels include that rearrangement. ", "HSE06": 2.09, "HISS": 2.55, "TASK": 0.61, "r²SCAN": 0.92}, {"member": "at a depth of 6.4 Å (O75, which was bonded to two In and two Zn)", "note": "In HSE06 these two charges are never the lowest together. In HSE06's charge +5 the passivant has left the vacancy's neighbours, and bonds only to O224 and O258. That charge's energies and levels are those of the open vacancy with the passivant beside it. In HSE06's charge +4, +2 and +1 the passivated vacancy has moved or spread, by the test that the bare one has. Such a charge's energies and levels include that rearrangement. Bare: In HSE06's charge +2 every held start rebonded, so that the defect left the site at which it was made, or spread into the glass. A level to a charge that stayed includes that rearrangement, which needn't be undone when the carrier returns. With the passivant: In HSE06 these atoms have left their sites in the clean stack, by up to 2.1 Å: in charge +5, O224 and O258; in charge +4, N271, O224 and O258; in charge +3, +2 and +1, N271, Zn41 and O224. The energies and levels of such a charge include that rearrangement. With the passivant: In HSE06's charge +5 the stack has rebonded well beyond the defect, and an atom over 5 Å away has moved by over 1 Å. Its energy and levels include that rearrangement. With the passivant: In HSE06 the far atoms' potential fits the model of charge +5 poorly, so its correction is less sure. ", "HSE06": 2.89, "HISS": 3.32, "TASK": 1.86, "r²SCAN": 1.84}]}, {"quantity": "the level 0/−1 with the passivant, in eV over the valence edge of amorphous InGaZnO₄", "methods_and_checks": ["Plane-wave PAW DFT, with waves that fade out about a cutoff of 510 eV and end at 561, the one k-point (¼, ¼, ¼) and 0.01 eV of Gaussian smearing. The meta-GGA r²SCAN and the screened hybrid HSE06 each relaxed all the atoms, at a fixed lattice. The learned potential PET-MAD proposed the forms. Each defect is in its lowest held charge, and a group such as OH is whole unless a note says otherwise. A layer's band edges are calculated apart, in the same functional on a k-mesh, and lined up by the potential at its inner atoms. They are the bulk material's, and lack a thin layer's confinement, though a monolayer's are those of the lone sheet. A crystal's have r²SCAN's shift from spin–orbit coupling, which nothing else has, and a glass's lie in the tails of its bands. Against 10 measured activation energies of H₂'s reaction with dangling bonds and of the H's loss, with zero-point terms, HSE06 was 0.35 eV off on average (16% of their size). That missed our marks, but beat predicting no change between like cases. The others' mean misses were: HISS 0.36 eV (17%), r²SCAN 0.39 eV (18%). At the Si and Ge of a channel, its barriers counted from H₂ in the gas were on average 0.33 eV too low (21%), and its energies to free an H atom 0.48 eV too high (18%). Some of the measured barriers count from H₂ dissolved in the oxide, which could move that first error by 0.1 eV (6%) either way. Those are all in Si, SiGe, SiC or SiO₂, and no other material's, passivant's or step's energy was checked. r²SCAN's anharmonic X–H stretches were on average 2.6% from 12 measured ones, some of them on free surfaces. That failed our check, as it did no better between like cases than predicting no change. Against 10 measured levels of dangling bonds at Si and SiC under SiO₂, HSE06 was 0.58 eV off on average (28% of the gap). That failed our check, as it did no better between like cases than predicting no change. On Si its +1/0 levels were on average 0.31 eV too low (28%), and its 0/−1 levels 0.13 eV too high (12%). On SiC those of a C adatom over a second-layer C, which may not be the measured centre, were 2.01 eV too high (62%). Against 46 measured levels of main-group defects in bulk crystals, placed in the middle of such stacks' channels, HSE06 gave a value for 43, and was 0.13 eV off on average (7% of the gap). That missed our marks, but beat predicting no change between like cases. Against 24 measured levels of transition metals placed likewise, HSE06 was 0.18 eV off on average (13% of the gap). That passed our check. Against 9 measured levels in insulators, which are less surely assigned, HSE06 gave a value for 7, and was 0.54 eV off on average (8% of the insulator's calculated gap), mostly too low. That missed our marks, but beat predicting no change between like cases. Against 36 measured valence offsets at insulators, HSE06 was 0.73 eV off on average (36% of their size), mostly too low. That missed our marks, but beat predicting no change between like cases. HSE06's isotropic hyperfine couplings were a median of 22% from 9 measured ones. That missed our marks, but beat predicting no change between like cases. For amorphous Al₂O₃ on amorphous InGaZnO₄, the HSE06 barrier for holes from amorphous InGaZnO₄ into amorphous Al₂O₃, as a mean over its interfaces, is 1.21 eV (127%) under one laboratory's measurement, and has the opposite sign, so which side's band edge is the higher is probably wrong here."], "members": [{"member": "at a depth of 0.2 Å (O216, which was bonded to one Al, one Ga and one Zn)", "note": "In HSE06's charge +5 and +4 the passivated vacancy has moved or spread, by the test that the bare one has. Such a charge's energies and levels include that rearrangement. Bare: In r²SCAN charge +2 lies 0.15 eV lower, by its relaxation alone, once the defect has moved to a site nearby, which isn't counted here. With the passivant: In HSE06 these atoms have left their sites in the clean stack, by up to 3.7 Å: in charge +5, N271, Ga6, O246 and O266; in charge +4, N271, Ga6, Zn60, O246 and O266; in charge +3 and +2, O266. The energies and levels of such a charge include that rearrangement. With the passivant: In charge +4 the atoms ended in different forms in HSE06 and r²SCAN, so part of their difference is one of structure. With the passivant: In HSE06's charge +4 the stack has rebonded well beyond the defect, and an atom over 5 Å away has moved by over 1 Å. Its energy and levels include that rearrangement. ", "HSE06": 2.27, "HISS": 2.96, "TASK": 1.31, "r²SCAN": 1.41}, {"member": "at a depth of 1.5 Å (O117, which was bonded to two In and one Ga)", "note": "In HSE06 these two charges are never the lowest together. In HSE06's charge +5 the passivated vacancy has moved or spread, by the test that the bare one has. Such a charge's energies and levels include that rearrangement. With the passivant: In r²SCAN charge +3 lies 0.18 eV lower, by its relaxation alone, once the defect has moved to a site nearby, which isn't counted here. With the passivant: In HSE06 these atoms have left their sites in the clean stack, by up to 2.9 Å: in charge +5, N271 and O130; in charge +4 and +3, O130. The energies and levels of such a charge include that rearrangement. With the passivant: In charge +5 the atoms ended in different forms in HSE06 and r²SCAN, so part of their difference is one of structure. With the passivant: In HSE06's charge +5, +4 and −1 the stack has rebonded well beyond the defect, and an atom over 5 Å away has moved by over 1 Å. Its energy and levels include that rearrangement. "}, {"member": "at a depth of 2.4 Å (O74, which was bonded to two Ga and one Zn)", "note": "In HSE06 these two charges are never the lowest together. In HSE06's charge +4 and +3 the passivated vacancy has moved or spread, by the test that the bare one has. Such a charge's energies and levels include that rearrangement. Bare: In r²SCAN charge +2 lies 0.78 eV lower, by its relaxation alone, once the defect has moved to a site nearby, which isn't counted here. With the passivant: In HSE06 these atoms have left their sites in the clean stack, by up to 3.0 Å: in charge +5 and +4, Zn60, O81 and O140; in charge +3, N271 and O81; in charge +2 and +1, O81. The energies and levels of such a charge include that rearrangement. With the passivant: In HSE06's charge +5 and +4 the stack has rebonded well beyond the defect, and an atom over 5 Å away has moved by over 1 Å. Its energy and levels include that rearrangement. ", "HSE06": 1.73, "HISS": 2.39, "TASK": 0.81}, {"member": "at a depth of 6.4 Å (O75, which was bonded to two In and two Zn)", "note": "In HSE06 these two charges are never the lowest together. In HSE06's charge +5 the passivant has left the vacancy's neighbours, and bonds only to O224 and O258. That charge's energies and levels are those of the open vacancy with the passivant beside it. In HSE06's charge +4, +2 and +1 the passivated vacancy has moved or spread, by the test that the bare one has. Such a charge's energies and levels include that rearrangement. Bare: In HSE06's charge +2 every held start rebonded, so that the defect left the site at which it was made, or spread into the glass. A level to a charge that stayed includes that rearrangement, which needn't be undone when the carrier returns. With the passivant: In HSE06 these atoms have left their sites in the clean stack, by up to 2.1 Å: in charge +5, O224 and O258; in charge +4, N271, O224 and O258; in charge +3, +2 and +1, N271, Zn41 and O224. The energies and levels of such a charge include that rearrangement. With the passivant: In HSE06's charge +5 the stack has rebonded well beyond the defect, and an atom over 5 Å away has moved by over 1 Å. Its energy and levels include that rearrangement. With the passivant: In HSE06 the far atoms' potential fits the model of charge +5 poorly, so its correction is less sure. ", "HISS": 2.18, "TASK": 0.6, "r²SCAN": 0.73}]}]}